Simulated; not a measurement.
{"formula": "Tl2SrNpF8", "space_group": "Pmmm", "property": "relaxed structure and formation energy", "method": {"name": "r²SCAN", "program": "dft", "known_error": "On compounds of Pa to Cm in our tests, with or without rVV10, it missed over 50 measured formation enthalpies by 0.07 to 0.08 eV per atom and 147 volumes by 2.2% on average."}, "notes": ["A learned potential took the relaxation's first steps, and DFT finished it. No distortion of lower symmetry was looked for, except any that an order of spins or orbitals brings, so the crystal may be unstable against one.", "The values with spin–orbit coupling rest on a further run, with no atom moved and the spins started along c. All the others leave it out. With Pa to Cm we haven't tested the coupling's effect on the formation energy against measurement, and it can differ much between functionals and between programs.", "The hull is built from a list of measured and predicted phases of these elements, in the same method. Most of those were relaxed by a learned potential and then loosely by DFT, which in a few left the potential's cell as it was.", "In our tests the cohesive energies of Th to Cm missed by up to 1 eV per atom.", "Without spin–orbit coupling, which lowers free atoms of Tl, Pb, Bi and Po, the cohesive energy is too high.", "A label such as F1 counts that element's sites, in the structure's order.", "Our list of phases has no other structure of this formula, so none was compared.", "A partly filled 5f shell has several states in r²SCAN, and a calculation can end in one that is up to 0.1 eV per atom above the lowest, with another gap and another ranking of the magnetic orders.", "The moments on neptunium are the spins alone, without the orbital moment, which opposes the spin and is usually as large or larger. The real moments on neptunium, and their order, may be quite different, or they may vanish.", "Neptunium has no stable isotope, so this crystal is radioactive.", "r²SCAN can choose the wrong magnetic order, or give one to a crystal that really has none."], "caution": "Some of these results are doubtful; see the notes after them.", "structure": {"cell": {"a": 4.002, "b": 6.617, "c": 8.115}, "sites": [["Tl", "2q", 0, 0, 0.2383], ["Sr", "1f", 0.5, 0.5, 0], ["Np", "1h", 0.5, 0.5, 0.5], ["F", "2m", 0, 0.2788, 0], ["F", "2n", 0, 0.3149, 0.5], ["F", "4v", 0.5, 0.3031, 0.279]], "relaxed_in": "r²SCAN", "before_relaxation": {"source": "a calculated one from the Alexandria database", "space_group": "Pmmm", "cell": {"a": 4.052, "b": 6.685, "c": 8.245}, "sites": [["Tl", "2q", 0, 0, 0.2388], ["Sr", "1f", 0.5, 0.5, 0], ["Np", "1h", 0.5, 0.5, 0.5], ["F", "2m", 0, 0.2797, 0], ["F", "2n", 0, 0.3168, 0.5], ["F", "4v", 0.5, 0.3032, 0.2819]]}}, "values": {"formation_energy_eV_per_atom": -3.369, "energy_above_hull_meV_per_atom": 23, "cohesive_energy_eV_per_atom": 4.82, "band_gap_eV": 1.5, "gap_is_direct": true, "least_direct_gap_eV": 1.5, "density_g_per_cm3": 6.84, "volume_Å3_per_atom": 17.91, "magnetic_order": "ferromagnetic", "kind_of_order_is_decided_in_this_method": false, "net_moment_μB_per_formula_unit": 3.0, "formation_energy_with_spin_orbit_eV_per_atom": -3.336, "band_gap_with_spin_orbit_eV": 1.44, "dimensions_of_bonding": 3, "is_polar": false, "nearest_neighbours_Å": {"Np–F": 2.22, "Sr–F": 2.48, "Tl–F": 2.67}, "neighbours": {"Tl": "8 F (2 at 2.67, 4 at 2.85 and 2 at 2.98 Å) [distorted TlF₈ cube]", "Sr": "8 F (4 at 2.48 and 4 at 2.61 Å) [SrF₈ cube]", "Np": "8 F (4 at 2.22 and 4 at 2.35 Å) [NpF₈ cube]", "F1": "2 Sr at 2.48 Å and 2 Tl at 2.67 Å", "F2": "2 Np at 2.35 Å (117° apart) and 2 Tl at 2.98 Å", "F3": "1 Np at 2.22 Å, 1 Sr at 2.61 Å and 2 Tl at 2.85 Å"}, "shortest_distances_of_other_pairs_Å": {"Tl–Tl": 3.87}, "lowest_mixture_of_other_formulas": [{"formula": "Tl2NpF6", "space_group": "Cmcm", "share_of_atoms": 0.75, "formation_energy_eV_per_atom": -3.109, "structure_is_from": "the Materials Project"}, {"formula": "SrF2", "space_group": "Fm-3m", "share_of_atoms": 0.25, "formation_energy_eV_per_atom": -4.24, "structure_is_from": "the Materials Project"}], "energy_above_that_mixture_meV_per_atom": 23}, "notes_on_the_results": {"notes": ["Through its 8 F, Tl shares edges with 4 Tl, 4 Sr and 4 Np. Through its 8 F, Sr shares edges with 8 Tl, 2 Sr and 2 Np. Through its 8 F, Np shares edges with 8 Tl, 2 Sr and 2 Np.", "The formation energy is relative to hcp Tl, fcc Sr (ferromagnetic in r²SCAN, unlike the real metal; the moments lower that metal by about 8 meV per Sr atom), α-Np and F₂ molecules.", "The magnetic order is undecided, since the lowest states are too close to rank with confidence.", "The band gap is direct, at the zone-boundary point k = (0.5, 0.5, 0). Both edges of the gap belong to the majority spin. The valence bands are as high at the zone-boundary point k = (0.5, 0.5, 0.5), to within 0.01 eV. r²SCAN puts the filled 5f levels of neptunium too high and the empty ones too low, so the real gap may be much wider than r²SCAN's, as it was by 1.5 to 2 eV in our tests of three dioxides. Here k is in the reciprocal axes of the conventional cell."]}, "run_times": {"relaxation_and_ground_state": ["The learned potential PET-OMat, first guess at the structure, which DFT may not use (12 atoms): 9 s on 4 vCPUs (AMD EPYC).", "r²SCAN single point, 12 runs: from 8 s (12 atoms, 45 k-points, light settings) to 25 s (12 atoms, 36 k-points, spin-polarised, light settings) on 4 vCPUs, summing to 3.5 min.", "r²SCAN single point (48 atoms, 9 k-points, spin-polarised, light settings): 17 s on 16 vCPUs (Intel Xeon).", "r²SCAN relaxation, 3 runs (spin-polarised): from 24 s (24 atoms, 100 k-points, 2 steps) to 36 s (12 atoms, 200 k-points, 2 steps) on 16 vCPUs, summing to 88 s.", "r²SCAN single point with band energies, 3 runs (12 atoms, 200 k-points, spin-polarised): from 14 s (bands at 14 k-points) to 31 s (bands at 86 k-points) on 16 vCPUs, summing to 75 s.", "r²SCAN single point with band energies (12 atoms, 45 k-points, bands at 15 k-points, spin-polarised): 30 s on 4 vCPUs (Intel Xeon).", "r²SCAN+SOC single point with band energies (12 atoms, 45 k-points, bands at 15 k-points): 57 s on 16 vCPUs (Intel Xeon).", "Together these used 80 vCPU-minutes."]}}